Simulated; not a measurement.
{"formula": "Fe6ZnInN2", "space_group": "R-3m", "property": "Bader charges", "method": {"name": "r²SCAN, with Bader's analysis of the density", "program": "our DFT code", "known_error": "In our tests on over 100 crystals, our DFT code's and VASP's mean charges of an element differed by 0.01 e in the median, and by about 0.3 e at most, in perchlorates, where our DFT code's match a calculation with all the electrons."}, "notes": ["A Bader charge is not an oxidation state: in a salt it's usually smaller, and in an alloy it also counts how the atoms share the space.", "Our own script averages the atoms' charges, and gives any maximum of the density on a bond between two like atoms of a non-metal or metalloid to those atoms.", "Electrons between the atoms, as in an electride, count as an atom's unless the density has a maximum there.", "The remaining notes are on the crystal's structure and ground state.", "r²SCAN can give a metal moments that are too large, or that the real one lacks, and can choose the wrong order."], "caution": "The crystal's structure or ground state is in some doubt; see the notes after the results.", "values": {"mean_charges_e": {"Fe": 0.51, "Zn": -0.07, "In": 0.03, "N": -1.51}, "mean_basin_volumes_Å3": {"Fe": 11.2, "Zn": 14.2, "In": 17.1, "N": 8.8}}, "structure": {"cell": {"a": 5.387, "c": 13.877}, "sites": [["Fe", "9d", 0.5, 0, 0.5], ["Fe", "9e", 0.5, 0, 0], ["Zn", "3a", 0, 0, 0], ["In", "3b", 0, 0, 0.5], ["N", "6c", 0, 0, 0.2502]], "relaxed_in": "r²SCAN", "starting_structure": "a calculated one, made by putting other elements into a structure from the Materials Project or the Crystallography Open Database and relaxing it with the learned potential PET-OMat"}, "ground_state": {"method": "r²SCAN", "program": "our DFT code", "energy_above_hull_meV_per_atom": 65, "magnetic_order": "ferrimagnetic"}, "notes_on_the_results": {"notes": ["The remaining notes are on the crystal's structure and ground state.", "The crystal's relaxation began in space group Fm-3m with 10 atoms in the primitive cell, and didn't keep that symmetry.", "Against the structure on which the magnetic orders were first compared, the lowest one's relaxation strains the crystal by up to 4.1%."]}, "run_times": {"this_property": ["Our DFT code, r²SCAN single point with Bader charges (10 atoms, 9×9×9 k-mesh, spin-polarised): 34 s on 16 vCPUs (AMD EPYC)."]}}